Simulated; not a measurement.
{"formula": "K2MnCl2F2", "space_group": "I4/mmm", "property": "band gap", "method": {"name": "HSE06, without phonons or spin–orbit coupling", "program": "dft"}, "notes": ["Whether the gap is direct is judged in the zone of the magnetic cell, which is twice as large as the crystal's primitive cell and folds its bands.", "Excitations within a partly filled d shell can absorb light far below this gap.", "The remaining notes are on the crystal's structure and ground state.", "r²SCAN+U can choose the wrong magnetic order, or give one to a crystal that really has none."], "values": {"band_gap_eV": 5.58, "gap_type": "indirect", "least_direct_gap_eV": 5.81, "sizes_of_the_largest_moments_within_atomic_spheres_μB": {"Mn": 4.28}}, "structure": {"cell": {"a": 4.322, "c": 15.424}, "sites": [["K", "4e", 0, 0, 0.3717], ["Mn", "2a", 0, 0, 0], ["Cl", "4e", 0, 0, 0.163], ["F", "4c", 0, 0.5, 0]], "relaxed_in": "r²SCAN+U (U = 1.7 eV on Mn)", "starting_structure": "a calculated one from the Alexandria database"}, "ground_state": {"method": "r²SCAN+U", "program": "dft", "energy_above_hull_meV_per_atom": 0, "band_gap_eV": 4.79, "magnetic_order": "antiferromagnetic"}, "notes_on_the_results": {"on_the_method": {"known_error": "We have no test on such salts of divalent manganese, and in our tests on ten ionic halides without moments, to which it gave 4 to 6 eV, HSE06 was 1.1 to 2.6 eV narrower than the measured band gap."}}, "run_times": {"this_property": ["HSE06 single point with band energies (14 atoms, 3×3×3 k-mesh, bands at 7 k-points, spin-polarised): 16 s on 16 vCPUs (AMD EPYC)."]}}